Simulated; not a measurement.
{"formula": "Na3Ho3HfS8", "space_group": "R-3m", "property": "refractive index and optical absorption", "method": {"name": "r²SCAN by independent particles, moved to HSE06's gap, without excitons, local fields, phonons or spin–orbit coupling", "program": "our DFT code", "known_error": "We have no test with 4f electrons held in the core, and in our tests on 54 other crystals with direct gaps over 1.2 eV, it missed the refractive index measured below the gap by 3% on average."}, "notes": ["The 4f electrons of Ho are held in the core, so every transition from or to them is missing, and the real crystal can absorb light below these onsets.", "The onsets share the error of HSE06's gap. In our tests on six semiconductors with 4f electrons in the core, HSE06's gap was narrower than the measured one, mostly an edge of absorption, by 0.35 eV on average and by up to 0.6.", "The remaining notes are on the crystal's structure and ground state.", "Ho is calculated as trivalent, with its 4f electrons held in the core, so their moment and levels are left out. Its PAW file is pslibrary's, regenerated with an added f projector that was set by agreement with VASP.", "The gap in r²SCAN is usually too narrow, but the 4f levels that are left out, above all Pr's and Tb's, can really lie inside a wide gap, and make the real one narrower still.", "The ground state's values with spin–orbit coupling are our DFT code's without it, plus the changes that VASP finds in r²SCAN, since our DFT code can't add it with our PAW files that hold 4f electrons in the core."], "caution": "Some of these results are doubtful; see the notes after them.", "values": {"refractive_index_at_long_wavelengths": 2.27, "electronic_permittivity": 5.14, "refractive_index_at_589_nm": 2.39, "refractive_index_at_589_nm_by_polarisation": {"across c": 2.46, "along c": 2.25}, "birefringence_at_long_wavelengths": 0.165, "birefringence_at_589_nm": 0.212, "abbe_number": 13, "onset_of_direct_absorption_at_1_per_μm_eV": 3.23, "onset_above_band_gap_eV": 0.36, "onset_of_direct_absorption_at_10_per_μm_eV": 3.82, "direct_absorption_at_589_nm_per_μm": 0, "efficiency_of_an_ideal_solar_cell_0.5_μm_thick_by_direct_absorption_percent": 2.9}, "structure": {"cell": {"a": 7.787, "c": 19.986}, "sites": [["Na", "9d", 0.5, 0, 0.5], ["Ho", "9e", 0.5, 0, 0], ["Hf", "3a", 0, 0, 0], ["S", "6c", 0, 0, 0.2576], ["S", "18h", 0.1579, 0.8421, 0.0724]], "relaxed_in": "r²SCAN", "starting_structure": "a calculated one from the Alexandria database"}, "ground_state": {"method": "r²SCAN", "program": "our DFT code", "energy_above_hull_meV_per_atom": 0, "magnetic_order_without_4f_moments": "none"}, "notes_on_the_results": {"notes": ["Every transition is moved up by 0.54 eV, which makes the least direct gap 2.86 eV, as in HSE06. That is also its band gap.", "The transition across r²SCAN's least direct gap, at Γ, is weak: its Kane energy 2|p|²/m is 0.07 eV, as a mean over polarisations (0.10 across c and 0.00 along c). That is summed over the 2 transitions within about 0.03 eV of the lowest. The first transition at that point whose mean Kane energy is 1 eV or more lies 0.93 eV higher.", "Direct absorption that is under 1 per μm, but can still matter in a thick piece, begins at the least direct gap of 2.86 eV.", "Some polarisation reaches 1 per μm at 3.15 eV, and at 3.55 eV all of them do, a spread of 0.40 eV. By axis, it is first reached at 3.15 eV across c and 3.55 eV along c.", "Up to 10 eV, the mean ε₂, smoothed by 0.1 eV, has peaks of 8.1 at 4.3 eV, 7.8 at 7.3 eV and 7.5 at 8.1 eV.", "Sunlight (AM1.5G) offers 2.6 mA/cm² above the band gap of 2.86 eV, of which a film 500 nm thick on a mirror, with no reflection at its front, absorbs 1.2. With only the radiative loss of a perfect absorber with that gap, a film's efficiency would be 2.9%.", "Spin–orbit coupling, which is left out, narrows the least direct gap by an estimated 0.07 eV, and may move the onsets by as much."]}, "run_times": {"this_property": ["Our DFT code, HSE06 single point with band energies (15 atoms, 3×3×3 k-mesh, bands at 3 k-points): 46 s on 16 vCPUs (AMD EPYC).", "Our DFT code, r²SCAN single point with independent-particle optics (15 atoms, 4×4×4 k-mesh, 152 bands, k·p interpolation between the k-points): 93 s on 4 vCPUs (Intel Xeon).", "Our DFT code, r²SCAN single point with independent-particle optics (15 atoms, 4×4×4 k-mesh, 1 k-point for the optics, 46 empty bands): 34 s on 4 vCPUs (Intel Xeon).", "Together these used 21 vCPU-minutes."]}}